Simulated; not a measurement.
{"formula": "Hg3(AsO4)Cl", "space_group": "P2_13", "property": "effective masses", "method": {"name": "r²SCAN without spin–orbit coupling or phonons, as the bare bands' conductivity masses, averaged over each edge's carriers at 300 K", "program": "The DFT code and BoltzTraP2 26.3.1", "known_error": "We have no test on bands as narrow as its holes', whose masses depend strongly on the functional, and whose real carriers often hop as small polarons, while in our tests the electrons' masses of 12 semiconductors were 8% off HSE06's."}, "notes": ["The distance to the next band is the least at one k-point, among the states within 0.1 eV of the edge.", "Spin–orbit coupling on its heavy atoms can change the masses markedly.", "Coordinates of k are in the reciprocal axes of the conventional cell.", "The remaining notes are on the crystal's structure and ground state.", "The gap in r²SCAN is typically 20 to 30% too narrow, by our tests."], "caution": "Some of these results are doubtful; see the notes after them.", "values": {"electron_mass_mₑ": 0.82, "electron_density_of_states_mass_mₑ": 3.4, "effective_density_of_conduction_states_at_300_K_per_cm3": 1.5e+20, "conduction_bottom_at": "near k = (0.33, 0.33, 0.33)", "distance_to_the_next_conduction_band_eV": 0.0, "hole_mass_mₑ": 5.8, "hole_density_of_states_mass_mₑ": 9.7, "effective_density_of_valence_states_at_300_K_per_cm3": 7.6e+20, "valence_top_at": "near k = (0.27, 0, 0)", "distance_to_the_next_valence_band_eV": 0.0}, "structure": {"cell": {"a": 8.464}, "sites": [["Hg", "12b", 0.0539, 0.3995, 0.3542], ["As", "4a", 0.4807, 0.4807, 0.4807], ["O", "4a", 0.3665, 0.3665, 0.3665], ["O", "12b", 0.1006, 0.1264, 0.3965], ["Cl", "4a", 0.7336, 0.7336, 0.7336]], "relaxed_in": "r²SCAN", "starting_structure": "a measured one from the Crystallography Open Database"}, "ground_state": {"method": "r²SCAN", "program": "dft", "energy_above_hull_meV_per_atom": 0, "magnetic_order": "none"}, "notes_on_the_results": {"notes": ["A check of the slopes at some points suggests that the interpolation makes the electrons about 8% too light."]}, "run_times": {"this_property": ["r²SCAN single point with band energies, 6 runs (36 atoms, 3×3×3 k-mesh): from 17 s (bands at 11 k-points) to 4.3 min (bands at 320 k-points) on 16 vCPUs (AMD EPYC), summing to 15 min.", "r²SCAN single point with band energies (36 atoms, 3×3×3 k-mesh, bands at 2 k-points): 26 s on 4 vCPUs (AMD EPYC).", "BoltzTraP2, band interpolation and Boltzmann transport (36 atoms, 8 bands, 559 irreducible k-points): 13 s on 4 vCPUs (AMD EPYC).", "Together these used 4.1 vCPU-hours."]}}